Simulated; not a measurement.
{"formula": "TaRuPt2", "space_group": "I4/mmm", "property": "orbital make-up of the electronic states", "method": {"name": "r²SCAN, with Löwdin's projections of the states", "program": "our DFT code", "known_error": "In our tests on 61 crystals, our DFT code and VASP agreed within 0.05 eV on a centre and 1 point on a share nine times in ten, but another choice of orbitals often changes a share by 10 to 60% of itself, and typically moves a centre by 0.1 eV, or by 0.3 for an early metal's d and 0.7 for a metal's p."}, "notes": ["Our DFT code projects the states on free atoms' orbitals, made orthogonal by Löwdin's method, and our own script averages over energy, so counts and shares are approximate.", "A shell's centre is the mean energy of the middle 80% of its filled states, over all its element's atoms, and its marks are the means around their 10% and 90% points. Its count includes its share of the bonds, so a formally empty shell has one too.", "Energies are from the Fermi level, and states are counted down to −12 eV, or −17 for Ta 5d. A shell may have gaps between its marks, so its centre is a mean and needn't be a level. Weight in a distant band can pull a mark far out, and the centre too.", "Densities of states are of both spins, and are converged to about 5%, except beside narrow peaks and in dips. Those at the Fermi level are averaged over about 0.1 eV, so beside a steep edge they take in its tail.", "The rest of the states lies in shells that aren't named, such as most elements' outer s, or in no orbital, as between the atoms. Most metals' empty p shells aren't projected on, so their neighbours' counts and shares take in part of that weight.", "These states are calculated without spin–orbit coupling, which would split Pt 5d and Ta 5d.", "The remaining notes are on the crystal's structure and ground state.", "The magnetic orders were compared without spin–orbit coupling, which is strong on Ru, and can change which is lowest.", "r²SCAN can give a metal moments that are too large, or that the real one lacks, and can choose the wrong order."], "values": {"filled_shells": {"Ta 5d": {"electrons_per_atom": 3.8, "centre_eV": -3.56, "lower_mark_eV": -6.5, "upper_mark_eV": -1.1}, "Ru 4d": {"electrons_per_atom": 7.3, "centre_eV": -2.75, "lower_mark_eV": -5.9, "upper_mark_eV": -0.6}, "Pt 5d": {"electrons_per_atom": 8.8, "centre_eV": -4.25, "lower_mark_eV": -6.4, "upper_mark_eV": -1.7}}, "states_at_the_fermi_level_per_eV_per_atom": 0.44, "mean_states_per_eV_per_atom_in_ranges_from_the_fermi_level": {"−1.5 to 0 eV": 0.74, "−0.3 to 0 eV": 0.5, "0 to 0.3 eV": 0.56, "0 to 1.5 eV": 0.63}, "shares_at_the_fermi_level_percent": {"Ru 4d": 41, "Pt 5d": 34, "Ta 5d": 14, "the rest": 12}, "states_at_the_fermi_level_per_eV_per_atom_of_its_element": {"Ta 5d": 0.24, "Ru 4d": 0.72, "Pt 5d": 0.3}}, "structure": {"cell": {"a": 3.869, "c": 8.137}, "sites": [["Ta", "2a", 0, 0, 0], ["Ru", "2b", 0, 0, 0.5], ["Pt", "4d", 0, 0.5, 0.25]], "relaxed_in": "r²SCAN", "starting_structure": "a calculated one from the Alexandria database"}, "ground_state": {"method": "r²SCAN", "program": "our DFT code", "energy_above_hull_meV_per_atom": 79, "magnetic_order": "ferromagnetic"}, "notes_on_the_results": {"notes": ["Within 1.5 eV of the Fermi level the density of states, per eV and atom and averaged over about 0.1 eV, is highest (1.14) at the lower end of that range. Within 1.5 eV of the Fermi level it is lowest (0.42) at −0.05 eV."]}, "run_times": {"this_property": ["Our DFT code, r²SCAN single point with density of states (4 atoms, 10×10×10 k-mesh, 19×19×19 k-mesh for the density of states, spin-polarised): 29 s on 16 vCPUs (Intel Xeon)."]}}